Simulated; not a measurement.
{"formula": "Rb2HgF5", "space_group": "C2/c", "property": "relaxed structure and formation energy", "method": {"name": "r²SCAN", "program": "dft", "known_error": "On oxides and halides in our tests, it missed measured formation enthalpies by 0.07 eV per atom and volumes by 1% on average. Its competing phases and elements may have used any of our builds. Put on one zero, their energies agreed within 0.13 meV per atom in nine of ten, but about one magnetic run in fifty ended in another state."}, "notes": ["A learned potential took the relaxation's first steps, and DFT finished it. No distortion of lower symmetry was looked for, except any that an order of spins or orbitals brings, so the crystal may be unstable against one.", "The values with spin–orbit coupling rest on a further run, with no atom moved and the spins started along c. All the others leave it out.", "The hull is built from a list of measured and predicted phases of these elements, in the same method. Most of those were relaxed by a learned potential and then loosely by DFT, which in a few left the potential's cell as it was.", "A label such as F1 counts that element's sites, in the structure's order.", "The formation energy is relative to bcc Rb, solid Hg and F₂ molecules.", "Our list of phases has no other structure of this formula, so none was compared.", "Its gap is called direct or indirect in the zone of the magnetic cell, which is twice as large as the crystal's primitive cell and folds its bands.", "r²SCAN can choose the wrong magnetic order, or give one to a crystal that really has none."], "caution": "Some of these results are doubtful; see the notes after them.", "values": {"formation_energy_eV_per_atom": -2.179, "energy_above_hull_meV_per_atom": 0, "cohesive_energy_eV_per_atom": 2.97, "band_gap_eV": 0.36, "gap_is_direct": true, "least_direct_gap_eV": 0.36, "density_g_per_cm3": 4.74, "volume_Å3_per_atom": 20.45, "magnetic_order": "antiferromagnetic", "kind_of_order_is_decided_in_this_method": true, "net_moment_μB_per_formula_unit": 0.0, "formation_energy_with_spin_orbit_eV_per_atom": -2.186, "band_gap_with_spin_orbit_eV": 0.38, "dimensions_of_bonding": 3, "is_polar": false, "nearest_neighbours_Å": {"Hg–F": 2.08, "Rb–F": 2.75}, "neighbours": {"Rb": "7 F at 2.75 to 2.95 Å", "Hg": "6 F (2 at 2.08, 2 at 2.11 and 2 at 2.39 Å)", "F1": "2 Hg at 2.39 Å (141° apart) and 2 Rb at 2.79 Å", "F2": "1 Hg at 2.11 Å and 3 Rb (1 at 2.75, 1 at 2.82 and 1 at 2.87 Å)", "F3": "1 Hg at 2.08 Å and 3 Rb (1 at 2.81, 1 at 2.92 and 1 at 2.95 Å)"}, "shortest_distances_of_other_pairs_Å": {"Rb–Rb": 3.87, "Rb–Hg": 4.0}, "lowest_mixture_of_other_formulas": [{"formula": "Rb2HgF6", "space_group": "P-3m1", "share_of_atoms": 0.562, "formation_energy_eV_per_atom": -2.011, "structure_is_from": "OQMD"}, {"formula": "Rb4HgF6", "space_group": "R-3c", "share_of_atoms": 0.229, "formation_energy_eV_per_atom": -2.569, "structure_is_from": "Alexandria"}, {"formula": "RbHgF3", "space_group": "Pnma", "share_of_atoms": 0.208, "formation_energy_eV_per_atom": -2.174, "structure_is_by_analogy": true}], "energy_above_that_mixture_meV_per_atom": -6}, "structure": {"cell": {"a": 12.609, "b": 6.118, "c": 9.027, "beta": 110.01}, "sites": [["Rb", "8f", 0.1635, 0.459, 0.3314], ["Hg", "4a", 0, 0, 0], ["F", "4e", 0, 0.1298, 0.25], ["F", "8f", 0.1234, 0.2438, 0.5902], ["F", "8f", 0.1321, 0.2193, 0.0354]], "relaxed_in": "r²SCAN", "before_relaxation": {"source": "a guess, made by putting other elements into another crystal's structure, and relaxing or resizing it with learned potentials", "space_group": "C2/c", "cell": {"a": 12.675, "b": 6.138, "c": 8.948, "beta": 110.3}, "sites": [["Rb", "8f", 0.1642, 0.4768, 0.3327], ["Hg", "4a", 0, 0, 0], ["F", "4e", 0, 0.0689, 0.25], ["F", "8f", 0.1274, 0.2436, 0.5782], ["F", "8f", 0.1336, 0.2292, 0.0529]]}}, "notes_on_the_results": {"notes": ["Through its 6 F, Hg shares corners with 2 Hg (Hg–F–Hg 141°). That count leaves out Rb.", "The RbHgF₃ in the mixture lies 11 meV per atom below a measured form, which is in space group Pm-3m (COD 1527534).", "Spin–orbit coupling changes the gap by at most a third, and on average narrows the direct gaps by under a third of the least one, so the bands are taken not to be inverted by it. Its band edges weren't searched for again with spin–orbit coupling, so its gap with that may be too wide.", "In r²SCAN, a gap as narrow as this crystal's is often half the real one, or less."]}, "run_times": {"relaxation_and_ground_state": ["The learned potential PET-MAD, first guess at the structure, which DFT may not use (16 atoms): 13 s on 4 vCPUs (AMD EPYC).", "r²SCAN single point, 7 runs (16 atoms): from 11 s (45 k-points, light settings) to 31 s (48 k-points, spin-polarised, light settings) on 4 vCPUs, summing to 2.2 min.", "r²SCAN single point, 10 runs (spin-polarised): from 6 s (32 atoms, 24 k-points, light settings) to 34 s (32 atoms, 72 k-points) on 16 vCPUs, summing to 2.3 min.", "r²SCAN relaxation (16 atoms, 135 k-points, spin-polarised, 8 steps): 27 s on 16 vCPUs (Intel Xeon).", "r²SCAN single point with band energies, 3 runs (32 atoms, spin-polarised): from 19 s (24 k-points, bands at 14 k-points) to 1.8 min (72 k-points, bands at 129 k-points) on 16 vCPUs, summing to 3.0 min.", "r²SCAN+SOC single point with band energies (32 atoms, 24 k-points, bands at 14 k-points): 78 s on 16 vCPUs (AMD EPYC).", "Together these used 2.1 vCPU-hours."]}}